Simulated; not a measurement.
{"formula": "Zr2SeS3", "space_group": "C2/m", "property": "point defect", "of": {"defect": "interstitial Zr"}, "method": {"name": "r²SCAN+rVV10 supercell at one k-point, searched from several starting structures in PBEsol, corrected for its size, and set against HSE06's band edges", "program": "VASP 6.6.1, with our DFT code for the band edges and the permittivity, and pydefect 0.10.1 for the correction"}, "notes": ["Charges from +4 to +2 were calculated, in a supercell of 48 atoms whose images lie 9.8 Å apart. There, at one mean-value k-point, away from Γ, VASP relaxed eight defect structures with PBEsol, and then, with r²SCAN+rVV10, the best at each charge that the defect held. A relaxation stops, often at its first step in the second functional, once it is predicted to gain under 4 meV more in the first or 8 meV in the second, and that gain is counted. One that runs out of steps may have up to 50 meV left. The size correction (after Kumagai and Oba) uses a static permittivity of 5 to 46 by axis."], "caution": "Some of these results are doubtful; see the notes after them.", "values": {"host_band_gap_eV": 1.34, "stable_charges": [4, 3, 2, 1, 0], "further_charges_may_be_stable": true, "transition_levels": [{"charges": "+4/+3", "above_valence_band_eV": 1.07, "below_conduction_band_eV": 0.27}, {"charges": "+3/+2", "above_valence_band_eV": 1.1, "below_conduction_band_eV": 0.24}, {"charges": "+2/+1", "above_valence_band_eV": 1.29, "below_conduction_band_eV": 0.05, "kind": "shallow donor"}, {"charges": "+1/0", "above_valence_band_eV": 1.33, "below_conduction_band_eV": 0.01, "kind": "shallow donor"}], "formation_energy_with_fermi_level_at_valence_band_top_eV": {"+4": -4.09, "+3": -3.02, "+2": -1.92, "+1": -0.63, "0": 0.7}, "formation_energy_with_fermi_level_in_mid_gap_eV": -1.41, "growth_for_these_energies": {"favours_the_defect": "most", "chemical_potentials_from_elements_at_0_K_eV": {"Zr": -2.79}, "in_equilibrium_with": ["the phases into which the crystal would decompose, in its place", "solid ZrS₂ from the Materials Project", "solid Zr₅S₈ (structure by analogy)"]}, "opposite_growth": {"chemical_potentials_from_elements_at_0_K_eV": {"Zr": -4.17}, "in_equilibrium_with": ["the phases into which the crystal would decompose, in its place", "solid ZrS₂ from the Materials Project", "solid ZrSe₂ from the Materials Project", "solid ZrSe₂S from OQMD"], "adds_to_formation_energy_eV": 1.37}, "unpaired_electrons": {"+4": 0, "+3": 1, "+2": 0}}, "structure": {"cell": {"a": 16.075, "b": 3.707, "c": 12.832, "beta": 130.54}, "sites": [["Zr", "4i", 0.2457, 0, 0.1206], ["Zr", "4i", 0.2528, 0, 0.626], ["Se", "4i", 0.1209, 0, 0.6865], ["S", "4i", 0.1314, 0, 0.1949], ["S", "4i", 0.3677, 0, 0.0549], ["S", "4i", 0.3662, 0, 0.5518]], "relaxed_in": "r²SCAN+rVV10", "starting_structure": "a calculated one from the Alexandria database"}, "ground_state": {"method": "r²SCAN+rVV10", "program": "our DFT code", "energy_above_hull_meV_per_atom": 10, "magnetic_order": "none"}, "notes_on_the_results": {"notes": ["Aligned by the mean electrostatic potential, HSE06's valence-band top lies 0.24 eV below r²SCAN+rVV10's, and its conduction-band bottom 0.18 eV above r²SCAN+rVV10's, whose gap is 0.92 eV with the supercell's settings. Unless it is said below, a deep level stays put while those edges move, so its depth changes by that edge's shift.", "The level (+2/+1) is shallow: no supercell had that charge, and a hydrogen-like model with a calculated band mass of 0.51 free-electron masses binds it by roughly 0.054 eV. The level (+1/0) is shallow: no supercell had that charge, and a hydrogen-like model with a calculated band mass of 0.51 free-electron masses binds it by roughly 0.014 eV. At a charge of +3 and +2 the electron has a wide orbital made of the band's own states, so that electron's energy is counted from the conduction-band bottom, and moves with it from r²SCAN to HSE06.", "At a charge of +4, it has 2 S at 2.59 Å and 4 Se at 2.66 Å. At a charge of +3, with one unpaired electron, it has 6 S at 2.57 to 2.62 Å. At a charge of +2, it has 6 S at 2.56 to 2.62 Å.", "These energies put the crystal 10 meV per atom above its competing phases of other formulas, which is within the functional's error, so it is taken as level with them, which narrows the chemical potentials' range or fixes them. From its element at 0 K, whatever else that would form, it costs 2.79 eV less.", "The following capture's numbers are only for information, and aren't settled, since a carrier has a wide orbital, which so small a cell confines. At a charge of +3 the defect can capture a hole from the valence-band top, which frees 1.07 eV. The atoms then rearrange, by 60.8 amu^½ Å in mass-weighted distance, and give 0.32 eV to phonons, so the emission peaks at 0.75 eV. Of that relaxation, 0.19 eV is the correction for the cell's size, mostly for the ions' polarisation beyond it. The motion and its forces are only those within the cell. An atom moves by 1.5 Å or more, so that distance is too long if a like site lies nearer. By the forces that set off that motion, the phonons' mean energy is 23 meV, and so the Huang–Rhys factor is 14. That makes the band 0.20 eV wide at half its height in the cold, and 0.31 eV at 300 K. The two states' parabolas cross 0.43 eV up, which is the classical barrier to capture without light. Any error in HSE06's gap passes into these energies.", "Where Zr has a partly filled d or f shell, its levels are less sure, since r²SCAN misplaces such a shell. No run was made at a charge of +1 and 0, so a deeper state there isn't ruled out. No run was made at a negative charge, since the search stops where PBEsol shows no level of the defect's own for more electrons, so such a state isn't ruled out.", "With the Fermi level less than 1.02 eV above the valence-band top its energy is below zero, so it would form until it had pushed the Fermi level back.", "The size correction reaches 2.0 eV, so the energy at a charge of +4 is less sure. The charge +3 is stable by only 0.01 eV, which is within this method's error, so it may not be stable at all. Each charge's spin was chosen at a k-point that splits degenerate levels, and in PBEsol unless another came close there, so a higher one may be the true one. Only its likeliest places were calculated, so a lower one may have been missed. Only the nearest neighbours are listed, so longer bonds may be left out.", "The remaining notes are on the crystal's structure and ground state.", "At its size, the gap in r²SCAN+rVV10 is typically 20 to 40% too narrow, by our tests, and can be under half the real one."], "on_the_method": {"known_error": "This sort of defect wasn't checked systematically, but donors' levels deeper than 0.1 eV were 0.4 eV from measured ones on average, and anion vacancies' 0.6 eV; formation energies were 0.5 eV off for Schottky and Frenkel pairs, nearly all in halides, and a like calculation of neutral oxygen vacancies was 0.8 eV off."}}, "run_times": {"this_property": ["Our DFT code, r²SCAN single point, 2 runs (12 atoms): 14 s (36 k-points) and 24 s (135 k-points) on 4 vCPUs (AMD EPYC).", "Our DFT code, r²SCAN single point with band energies, 2 runs (12 atoms, 80 k-points): 9 s (bands at 69 k-points) and 15 s (bands at 157 k-points) on 16 vCPUs (AMD EPYC).", "Our DFT code, HSE06 single point with band energies (12 atoms, 60 k-points, bands at 4 k-points): 2.8 min on 16 vCPUs (AMD EPYC).", "Our DFT code, r²SCAN single point with band energies (12 atoms, 81 k-points, bands at 4 k-points): 12 s on 4 vCPUs (AMD EPYC).", "Our DFT code, r²SCAN DFPT Γ-point phonons, permittivity and Born charges with their ground state (12 atoms, 80 k-points, 320-point k-mesh for the density and further k-points of its own for the field's response): 2.5 min on 16 vCPUs (AMD EPYC).", "pydefect, finite-size charge corrections, 13 runs: 2 to 3 s each on 4 vCPUs (AMD EPYC), summing to 32 s.", "Its runs, timed or not, include those on the perfect crystal, and any on an element, but not those behind its hull of competing phases."]}}